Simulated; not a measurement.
{"formula": "Ni3Pt2Au", "space_group": "P4/mmm", "property": "magnetic ground state among collinear orders", "method": {"name": "r²SCAN", "program": "dft", "known_error": "On metals of V to Ni other than oxides and halides in our tests, it told rightly whether a magnet has a net moment or is an antiferromagnet in 82 of 96, made strong magnets' net moments 14% too large on average, and gave moments to 13 of 22 that have no magnetic order. Its competing phases and elements may have used any of our builds. Put on one zero, their energies agreed within 0.13 meV per atom in nine of ten, but about one magnetic run in fifty ended in another state."}, "notes": ["The moments are spins alone, and a site's is that within a sphere whose radius is about 0.4 of its atom's shortest bond.", "A label such as Ni1 counts that element's sites, in the structure's order.", "The values with spin–orbit coupling rest on a further run, with no atom moved and the spins started along c. All the others leave it out.", "Moments that are too large can reverse the polarisation's sign, as they do in iron.", "In our tests r²SCAN made most magnetic metals' net moments too large, a few by over half. A weak moment can be several times too large, and even a large one may not be real."], "caution": "Some of these results are doubtful; see the notes after them.", "structure": {"cell": {"a": 2.735, "c": 10.766}, "sites": [["Ni", "1a", 0, 0, 0], ["Ni", "2g", 0, 0, 0.3255], ["Pt", "2h", 0.5, 0.5, 0.164], ["Au", "1d", 0.5, 0.5, 0.5]], "relaxed_in": "r²SCAN", "starting_structure": "a calculated one from the Alexandria database"}, "values": {"magnetic_order": "ferromagnetic", "kind_of_order_is_decided_in_this_method": true, "net_moment_μB_per_formula_unit": 3.25, "magnetisation_T": 0.47, "site_moments_μB": {"Ni1": 0.96, "Ni2": 0.85, "Pt": 0.39}, "spin_polarisation_at_fermi_level_percent": -66, "with_spin_orbit": {"sizes_of_spin_moments_μB": {"Ni": {"from": 0.84, "to": 0.94}, "Pt": 0.37}, "net_spin_moment_μB_per_formula_unit": 3.15}, "without_it_on_the_same_k_points": {"sizes_of_spin_moments_μB": {"Ni": {"from": 0.86, "to": 0.96}, "Pt": 0.37}, "net_spin_moment_μB_per_formula_unit": 3.22}, "list_of_orders": [{"order": "parallel spins", "energy_meV_per_magnetic_atom": 0}, {"order": "spins opposed in none of the Ni1–Ni1 pairs at 2.73 Å, none of the Ni1–Ni2 pairs at 3.50 Å and all of the Ni2–Ni2 pairs at 3.76 Å", "energy_meV_per_magnetic_atom": 6.4}, {"order": "spins opposed in none of the Ni1–Ni1 pairs at 2.73 Å, half of the Ni1–Ni2 pairs at 3.50 Å and all of the Ni2–Ni2 pairs at 3.76 Å (0.4 μB on only half of the Pt)", "energy_meV_per_magnetic_atom": 26}]}, "ground_state": {"method": "r²SCAN", "program": "dft", "energy_above_hull_meV_per_atom": 52}, "notes_on_the_results": {"notes": ["By their coarse meshes of k-points, the list's energies can be several meV off.", "The polarisation is averaged over about 0.1 eV, and is negative since it favours the minority spin.", "This is the lowest state found from 32 collinear starts. The list's distances and energies, per Ni, are from rougher runs with fewer k-points, on the structure relaxed from parallel spins. With the two compared states relaxed and with the full k-points, the best other state lies 6.0 meV per Ni higher. The list leaves out further states, from +44 up."]}}